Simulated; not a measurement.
{"formula": "La3PTe2", "space_group": "P-3m1", "property": "orbital make-up of the electronic states", "method": {"name": "r²SCAN+rVV10, with Löwdin's projections of the states", "program": "our DFT code", "known_error": "In our tests on 61 crystals, our DFT code and VASP agreed within 0.05 eV on a centre and 1 point on a share nine times in ten, but another choice of orbitals often changes a share by 10 to 60% of itself, and typically moves a centre by 0.1 eV, or by 0.3 for an early metal's d and 0.7 for a metal's p."}, "notes": ["Our DFT code projects the states on free atoms' orbitals, made orthogonal by Löwdin's method, and our own script averages over energy, so counts and shares are approximate.", "A shell's centre is the mean energy of the middle 80% of its filled states, over all its element's atoms, and its marks are the means around their 10% and 90% points. Its count includes its share of the bonds, so a formally empty shell has one too.", "Energies are from the Fermi level, and states are counted down to −12 eV, or −17 for La 5d, P 3p, Te 5s and Te 5p. A shell may have gaps between its marks, so its centre is a mean and needn't be a level. Weight in a distant band can pull a mark far out, and the centre too.", "Densities of states are of both spins, and are converged to about 5%, except beside narrow peaks and in dips. Those at the Fermi level are averaged over about 0.1 eV, so beside a steep edge they take in its tail.", "The rest of the states lies in shells that aren't named, such as most elements' outer s, or in no orbital, as between the atoms. Most metals' empty p shells aren't projected on, so their neighbours' counts and shares take in part of that weight.", "The d shell of La is wide enough to take in part of the neighbours' states, so its weight in the filled states and at the Fermi level can be too high.", "The f shell of La is empty in the free atom, so its count is mixed in from other states, and its weight in the filled states and at the Fermi level depends much on the projection.", "These states are calculated without spin–orbit coupling, which would split Te 5p."], "structure": {"cell": {"a": 4.425, "c": 11.163}, "sites": [["La", "1a", 0, 0, 0], ["La", "2d", "1/3", "2/3", 0.3596], ["P", "1b", 0, 0, 0.5], ["Te", "2d", "1/3", "2/3", 0.8252]], "relaxed_in": "r²SCAN+rVV10", "starting_structure": "a calculated one from the Open Quantum Materials Database"}, "values": {"filled_shells": {"La 5d": {"electrons_per_atom": 2.1, "centre_eV": null, "lower_mark_eV": null, "upper_mark_eV": -0.3}, "La 4f": {"electrons_per_atom": 0.2, "centre_eV": -2.21, "lower_mark_eV": -4.4, "upper_mark_eV": -0.2}, "P 3p": {"electrons_per_atom": 3.8, "centre_eV": -2.65, "lower_mark_eV": -3.5, "upper_mark_eV": -2.4}, "Te 5s": {"electrons_per_atom": 1.6, "centre_eV": -12.13, "lower_mark_eV": -12.3, "upper_mark_eV": -11.9}, "Te 5p": {"electrons_per_atom": 4.4, "centre_eV": -3.88, "lower_mark_eV": -4.7, "upper_mark_eV": -2.9}}, "states_at_the_fermi_level_per_eV_per_atom": 0.46, "mean_states_per_eV_per_atom_in_ranges_from_the_fermi_level": {"−1.5 to 0 eV": 0.22, "−0.3 to 0 eV": 0.43, "0 to 0.3 eV": 0.62, "0 to 1.5 eV": 1.75}, "shares_at_the_fermi_level_percent": {"La 5d": 72, "La 4f": 14, "Te 5p": 5, "P 3p": 3, "the rest": 5}, "states_at_the_fermi_level_per_eV_per_atom_of_its_element": {"La 5d": 0.67, "La 4f": 0.13, "P 3p": 0.078, "Te 5s": 0.003, "Te 5p": 0.068}}, "ground_state": {"method": "r²SCAN+rVV10", "program": "our DFT code", "energy_above_hull_meV_per_atom": 11, "magnetic_order": "none"}, "notes_on_the_results": {"notes": ["Part of La 5d lies far down, among the s bands, which pull its lower mark down to −8.4 eV, and can pull its centre too, which comes out at −3.06 eV, so neither is given as a value.", "Within 1.5 eV of the Fermi level the density of states, per eV and atom and averaged over about 0.1 eV, is highest (6.51) at the upper end of that range. Unaveraged, it is under 0.002, as in a gap or a very light band, from about −2.09 to −1.39 eV.", "The remaining notes are on the crystal's structure and ground state.", "Another structure of this formula, one from Alexandria in space group C2/m, lies 10 meV per atom below the crystal."]}, "run_times": {"this_property": ["Our DFT code, r²SCAN+rVV10 single point with density of states (6 atoms, 324 k-points, 1,734-point k-mesh for the density of states): 17 s on 16 vCPUs (AMD EPYC)."]}}